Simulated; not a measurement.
{"formula": "YOCl", "space_group": "P4/nmm", "property": "effective masses", "method": {"name": "r²SCAN without spin–orbit coupling or phonons, as the bare bands' conductivity masses, averaged over each edge's carriers at 300 K", "program": "The DFT code and BoltzTraP2 26.3.1", "known_error": "In our tests against HSE06 with spin–orbit coupling, r²SCAN's mean masses were 8% off for the electrons of 12 semiconductors and 13% off for the holes of nine, which were mostly too light."}, "notes": ["A carrier's mass is the harmonic mean over directions.", "The distance to the next band is the least at one k-point, among the states within 0.1 eV of the edge.", "The remaining notes are on the crystal's structure and ground state.", "A real form can lie above another if it is made at high pressure or temperature. DFT can also misrank two forms, as r²SCAN puts rutile above anatase, and hcp Co above bcc.", "The gap in r²SCAN is typically 20 to 30% too narrow, by our tests."], "structure": {"origin_choice": 2, "cell": {"a": 3.888, "c": 6.717}, "sites": [["Y", "2c", 0.25, 0.25, 0.166], ["O", "2a", 0.75, 0.25, 0], ["Cl", "2c", 0.25, 0.25, 0.6305]], "relaxed_in": "r²SCAN", "starting_structure": "a measured one from the Crystallography Open Database"}, "values": {"electron_mass_mₑ": 0.55, "electron_masses_by_direction_mₑ": {"in the ab plane": 0.49, "along c": 0.75}, "electron_density_of_states_mass_mₑ": 0.56, "effective_density_of_conduction_states_at_300_K_per_cm3": 1e+19, "conduction_bottom_at": "Γ", "distance_to_the_next_conduction_band_eV": 0.14, "hole_mass_mₑ": 1.7, "hole_masses_by_direction_mₑ": {"in the ab plane": 1.3, "along c": 3.2}, "hole_density_of_states_mass_mₑ": 4.3, "effective_density_of_valence_states_at_300_K_per_cm3": 2.2e+20, "valence_top_at": "Γ", "distance_to_the_next_valence_band_eV": 0.0}, "ground_state": {"method": "r²SCAN", "program": "dft", "energy_above_hull_meV_per_atom": 17, "magnetic_order": "none"}, "notes_on_the_results": {"notes": ["Two bands meet at the valence top.", "The remaining notes are on the crystal's structure and ground state.", "The crystal lies 17 meV per atom above another structure of this formula, one from the Materials Project in space group R-3m."]}, "run_times": {"this_property": ["r²SCAN single point with band energies, 6 runs (6 atoms, 100 k-points): from 8 s (bands at 60 k-points) to 13 s (bands at 276 k-points) on 4 vCPUs (AMD EPYC), summing to 64 s.", "BoltzTraP2, band interpolation and Boltzmann transport (6 atoms, 6 bands, 663 irreducible k-points): 30 s on 4 vCPUs (Intel Xeon).", "Together these used 6.3 vCPU-minutes."]}}